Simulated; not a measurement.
{"formula": "EuCuGa3", "space_group": "I4mm", "property": "magnetic ground state among collinear orders", "method": {"name": "r²SCAN", "program": "dft", "known_error": "On compounds whose moments are Eu's in our tests, it told rightly whether a magnet has a net moment or is an antiferromagnet in 40 of 65, gave a net moment to 25 of the 51 antiferromagnets, and gave moments to all 6 that have no magnetic order."}, "notes": ["The moments are spins alone, and a site's is that within a sphere whose radius is about 0.4 of its atom's shortest bond.", "r²SCAN puts Eu's filled 4f levels too high, which narrows the gap of a compound of divalent Eu or closes it, and its volume can be 5% too small.", "r²SCAN can choose the wrong magnetic order in a metal."], "caution": "Some of these results are doubtful; see the notes after them.", "values": {"magnetic_order": "antiferromagnetic", "kind_of_order_is_decided_in_this_method": true, "net_moment_μB_per_formula_unit": 0.0, "site_moments_μB": {"Eu": [6.76, -6.76]}, "list_of_orders": [{"order": "the ground state's order (spins opposed in all of the Eu–Eu pairs at 4.22 Å and half at 6.05 Å)", "energy_meV_per_magnetic_atom": -23}, {"order": "spins opposed in none of the Eu–Eu pairs at 4.22 Å and all at 6.05 Å", "energy_meV_per_magnetic_atom": -6.6}, {"order": "spins opposed in half of the Eu–Eu pairs at 4.22 Å and half at 6.05 Å", "energy_meV_per_magnetic_atom": -3.9}, {"order": "parallel spins", "energy_meV_per_magnetic_atom": 0}]}, "structure": {"cell": {"a": 4.219, "c": 10.527}, "sites": [["Eu", "2a", 0, 0, 0], ["Cu", "2a", 0, 0, 0.3732], ["Ga", "2a", 0, 0, 0.6016], ["Ga", "4b", 0, 0.5, 0.2535]], "relaxed_in": "r²SCAN", "starting_structure": "a measured one from the Crystallography Open Database"}, "ground_state": {"method": "r²SCAN", "program": "dft", "energy_above_hull_meV_per_atom": 0}, "notes_on_the_results": {"notes": ["By their coarse meshes of k-points, the list's energies can be several meV off.", "Spins are opposed in all of the Eu–Eu pairs at 4.22 Å and in none at 5.97 Å. The spins form alternating (110) layers, 3.0 Å apart.", "This is the lowest state found from four collinear starts. The list's distances and energies, per Eu, are from rougher runs with fewer k-points, on the structure relaxed from parallel spins. With the full k-points, and relaxed only where that promised a gain, this state lies 22 meV per Eu below parallel spins."]}}